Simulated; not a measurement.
{"formula": "Y6AlSb2", "space_group": "P-62m", "property": "magnetic moments under pressure", "method": {"name": "r²SCAN+rVV10, from cells of slightly less and more volume with the shape and atoms relaxed, at 0 K", "program": "dft", "known_error": "In our tests of r²SCAN on three strongly magnetic metals, the net moment's fall with pressure was within 12% of the measured one in two of them, but three times too small in YFe₂, and in 29 crystals whose d ln m/d ln V was 1 or more, another meta-GGA found no magnetic order in half, and typically differed by a factor of two in the rest."}, "notes": ["The values leave out spin–orbit coupling.", "The remaining notes are on the crystal's structure and ground state.", "r²SCAN+rVV10 can give a metal moments that are too large, or that the real one lacks, and can choose the wrong order."], "structure": {"cell": {"a": 8.134, "c": 4.424}, "sites": [["Y", "3f", 0.4086, 0, 0], ["Y", "3g", 0.7547, 0, 0.5], ["Al", "1a", 0, 0, 0], ["Sb", "2d", "1/3", "2/3", 0.5]], "relaxed_in": "r²SCAN+rVV10", "starting_structure": "a calculated one from the Alexandria database"}, "values": {"log_moment_slope_with_log_volume": 0.27, "hydrostatic_bulk_modulus_GPa": 62.7}, "ground_state": {"method": "r²SCAN+rVV10", "program": "dft", "energy_above_hull_meV_per_atom": 0, "magnetic_order": "ferromagnetic"}, "notes_on_the_results": {"notes": ["With 2% less and more volume (steps of 0.02 in ln V), and the shape and atoms relaxed, in the same magnetic order, the pressure changes by +1.30 and −1.21 GPa, which is a bulk modulus of 62.7 GPa. Each 1% of volume changes a by 0.28% and c by 0.45%.", "The integral of the spin density's size, which is 0.70 μB per atom, changes by −0.62% when squeezed and by +0.45% when stretched, so d ln m/d ln V is 0.27. The net moment changes by −0.025 and +0.015 μB per formula unit."]}, "run_times": {"this_property": ["r²SCAN+rVV10 relaxation in a fixed cell, 7 runs (9 atoms, 396 k-points, spin-polarised): from 25 s (2 steps) to 47 s (3 steps) on 16 vCPUs (AMD EPYC), summing to 3.7 min."]}}